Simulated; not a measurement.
{"step": "CH3* → CH2* + H*", "face": "Mo₅Si₃(110)", "about": "Part of a network of reactions for the thermal atomic layer deposition of Mo5Si3 on itself. The slab was cut from the crystal at rev-vdW-DF2's lattice (a = 9.661, c = 4.905 Å), and is 6.8 Å thick, with its lowest 39% of atoms held and Si outermost. In rev-vdW-DF2 it had the lowest surface energy of 18 endings of 3 low-index faces that aren't polar, each in its smallest cell, at chemical potentials midway between those of the film's equilibria with its two neighbouring solids. In rev-vdW-DF2's tests of this slab with Cl, CO and an adatom, a finer k-mesh than the energies' moved an energy of adsorption by up to 0.01 eV (0.7%), a wider cell (where the site was the same) by 0.010 eV (0.5%), and more held layers by 0.11 eV (5.8%), where the percentages are of those energies' mean size.", "method": "Plane-wave PAW DFT in our DFT code. rev-vdW-DF2 made the structures and vibrations, from starts that learned potentials proposed, and r²SCAN+rVV10, optB88-vdW and RPBE are single points on those structures. optB88-vdW is close kin to rev-vdW-DF2, so their agreement shows little, and RPBE has no dispersion, so it binds large fragments too weakly. A star marks what is adsorbed. Each fragment is alone in its cell on a clean face, where a film that grows is crowded and rough. Energies are electronic, with no zero-point energy unless they say so. The slab is Mo30Si24, with its lowest 21 atoms held, in a cell of 1.01 nm² by 22.5 Å, with a dipole correction. Its k-mesh is 2×2 shifted for structures and 3×3 for energies, which are extrapolated from a Gaussian smearing of 0.2 eV. Each energy had a search for lower electronic states. rev-vdW-DF2's also tested for a magnet, and the other methods have spin only where it found one. Wavenumbers are with the slab held still, so by the reduced mass the stretch of a bond to one of its atoms is too low, by up to about half where that atom is much the lighter. Reactants and products are each at their lowest found, and apart, from runs that aren't among those timed here. Atoms count as bonded within 1.22 times the sum of their covalent radii plus 0.1 Å, and hollows of different stacking aren't told apart.", "search": "The learned potential PET-MAD began 18 scans and 40 guesses with the bonds half made, and refined the lowest, which it also tried at 24 other places. Another learned potential climbed from 32 copies of the lowest tops. DFT tried 4 of the lowest paths, and a lower one may exist. Moves between sites and conformers are taken to be faster than the step. One calculator jumped between all these structures, which is the likely cause of any warning on its trajectory's energy.", "known_errors": ["Against 15 barriers of small molecules on Ru, Rh, Ir and NiAl, derived from measurements (three are those of functionals that match molecular beams, one of them RPBE), the mean absolute error was 0.41 eV (46% of the mean size) in rev-vdW-DF2, 0.50 (55%) in r²SCAN+rVV10, 0.35 (39%) in optB88-vdW and 0.16 (18%) in RPBE. On average rev-vdW-DF2 put the 7 from the gas 0.56 eV (77%) too low, the 5 splittings on the surface 0.29 eV (31%) too low and the 3 recombinations 0.28 eV (22%) too high. In rev-vdW-DF2, 29 differences between them of over 0.2 eV (0.87 on average) were 58% off, and 86% had the right sign. So rev-vdW-DF2 missed our pass mark (0.2 eV and 25%, with differences under 50% off and 85% right in sign). RPBE met it. Trends between faces are barely tested. No measured case had a halogen, a precursor or a large ligand, or was on Mo or a silicide.", "A random 162 steps were searched again on PET-MAD alone, about three times as hard and from another seed. In rev-vdW-DF2 its top was over 0.1 eV lower (about 14% of a typical barrier) in 24, and that much higher in 11. Only 10 of the lower ones were converged saddles that lead to the products, and those were at most 0.5 eV lower.", "As a test of the program alone, VASP made r²SCAN+rVV10 single points on the same structures for 1099 steps of smaller fragments without spin. Its barriers differed from our DFT code's by a mean 0.004 eV (0.6% of their mean size), and by at most 0.03."], "outcome": "The top is a saddle that was converged on DFT's forces, with a negative curvature along its mode. DFT relaxations from its two sides gave the structures before and after it. Those could stop at 0.05 eV/Å, so either may be a shelf and no true minimum.", "top_above_the_reactants_eV": {"rev-vdW-DF2": 0.89, "r²SCAN+rVV10": 0.97, "optB88-vdW": 0.92, "RPBE": 0.92, "range": "0.08 eV, 9% of their mean size (0.08 eV without RPBE)"}, "reaction_energy_eV": {"rev-vdW-DF2": -0.02, "r²SCAN+rVV10": -0.08, "optB88-vdW": -0.02, "RPBE": -0.09, "range": "0.07 eV, of values near zero (0.06 eV without RPBE)", "signs": "too near zero to tell"}, "rates": {"about": "By transition-state theory, at kT/h over the highest in free energy of the top and the two sides, with no tunnelling, diffusion or count of equivalent paths. Where two fragments meet, a constant is per site, and is to be multiplied by both coverages. The adsorbate's atoms vibrate harmonically on a rigid slab, with imaginary modes and those under 50 cm⁻¹ raised to that, which understates the entropy of what is loosely bound.", "°C": [200, 300, 400], "forward": {"rev-vdW-DF2_zero_point_change_to_the_top_eV": -0.13, "rev-vdW-DF2_prefactor_over_the_top_at_300_°C_per_s": "6.3e+12", "log10_rate_constant_per_s": {"rev-vdW-DF2": [4.6, 6.1, 7.1], "r²SCAN+rVV10": [3.8, 5.4, 6.6], "optB88-vdW": [4.4, 5.9, 7.0], "RPBE": [4.3, 5.9, 6.9], "range": [0.8, 0.7, 0.5], "range_without_RPBE": [0.8, 0.7, 0.5]}}, "backward": {"rev-vdW-DF2_zero_point_change_to_the_top_eV": -0.05, "rev-vdW-DF2_prefactor_over_the_top_at_300_°C_per_s": "1.0e+13", "log10_rate_constant_per_s": {"rev-vdW-DF2": [3.8, 5.5, 6.6], "r²SCAN+rVV10": [2.3, 4.2, 5.5], "optB88-vdW": [3.5, 5.2, 6.4], "RPBE": [2.7, 4.6, 5.9], "range": [1.5, 1.3, 1.1], "range_without_RPBE": [1.5, 1.3, 1.1]}}}, "in_rev-vdW-DF2": {"apart": {"CH3*": "C to 2 Mo; H to 1 Mo", "CH2*": "C to 2 Si", "H*": "H to 2 Mo"}, "along_the_path": {"before": {"eV_against_the_top_on_the_structures_mesh": -0.88, "parting_C1–H2_Å": 1.15, "bonded": "C to 2 Mo; H to 1 Mo"}, "top": {"eV_against_the_top_on_the_structures_mesh": 0.0, "parting_C1–H2_Å": 1.88, "bonded": "C to 2 Mo; H to 1 Mo"}, "after": {"eV_against_the_top_on_the_structures_mesh": -0.08, "parting_C1–H2_Å": 2.33, "bonded": "C to 2 Mo; H to 1 Mo and 1 Si"}}, "at_the_top": {"bonds_to_the_slab_Å": {"C1–Mo(s)": [2.15, 2.24], "H2–Mo(s)": [1.78]}, "own_bonds_Å": {"C1–H3": 1.1, "C1–H4": 1.1}, "bader_charge_e": -0.71, "bader_charges_e": {"C1": -0.54, "H2": -0.2, "H3": 0.01, "H4": 0.02}, "work_function_eV": {"clean": 4.92, "with_it": 4.79}, "d_band_centre_of_the_bonded_atoms_when_clean_eV": -0.32, "largest_move_of_a_slab_atom_Å": 0.19, "wavenumbers_cm-1": "757i 184 314 530 591 660 764 891 1355 1614 2937 2996", "structure_Å": "C1 0.00 0.00 0.91; H2 -1.68 -0.82 0.76; H3 -0.59 0.70 1.52; H4 0.60 -0.65 1.56; Mo(s) 0.93 0.85 -0.83; Mo(s) -0.92 -1.09 -0.82"}}, "run_times": ["a search for a fragment's poses with the learned potential PET-MAD (58 atoms): 83 s on 16 vCPUs (AMD EPYC).", "a search for a step's saddles with the learned potential PET-MAD (58 atoms): 833 s on 16 vCPUs (Intel Xeon).", "rev-vdW-DF2 search for a saddle and its ends in our DFT code, with the learned potential PET-MAD choosing the steps, 2 runs (58 atoms): 323 to 544 s each on 16 vCPUs (AMD EPYC, Intel Xeon).", "rev-vdW-DF2 relaxation of a slab in our DFT code (54 atoms): 20 s on 16 vCPUs (AMD EPYC).", "rev-vdW-DF2 single point on a slab in our DFT code, with a search for lower electronic states, 3 runs (54 to 58 atoms): 14 to 144 s each on 16 vCPUs (AMD EPYC, Intel Xeon).", "r²SCAN+rVV10 single point on a slab in our DFT code, with a search for lower electronic states, 2 runs (54 to 58 atoms): 94 to 105 s each on 16 vCPUs (AMD EPYC, Intel Xeon).", "optB88-vdW single point on a slab in our DFT code, with a search for lower electronic states, 2 runs (54 to 58 atoms): 19 to 35 s each on 16 vCPUs (AMD EPYC).", "RPBE single point on a slab in our DFT code, with a search for lower electronic states, 2 runs (54 to 58 atoms): 16 to 38 s each on 16 vCPUs (AMD EPYC, Intel Xeon).", "searches for saddles and their ends with a learned potential, and not DFT (58 atoms): 12 s on one shared H100.", "rev-vdW-DF2 force constants of an adsorbate by finite differences in our DFT code (58 atoms): 444 s on 16 vCPUs (Intel Xeon)."]}